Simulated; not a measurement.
{"title": "First ligand exchange, on hydroxylated α-Al₂O₃(0001), with 5.1 terminal OH and 5.1 bridging OH per nm²: MgCp₂ binds at O–H and loses Cp as CpH", "sort": "first ligand exchange", "process": "Steps of this sort occur in a precursor's half-cycle of atomic layer deposition. These molecules and this surface are one of many combinations that were calculated for comparison, and need not be a working process.", "equation": "O–H* + MgCp₂ → O–Mg(C₅H₅)* + CpH", "notation": "A star marks what is bound to the surface. Cp is cyclopentadienyl.", "surface": "hydroxylated α-Al₂O₃(0001), with 5.1 terminal OH and 5.1 bridging OH per nm²", "molecules": ["MgCp₂, bis(cyclopentadienyl)magnesium", "CpH, cyclopentadiene"], "series": [{"series": "on several surfaces: MgCp₂ binds at X–H and loses Cp as CpH", "what_changes": "the surface", "here": "hydroxylated α-Al₂O₃(0001), with 5.1 terminal OH and 5.1 bridging OH per nm²"}], "method": {"slab": "The slab was cut from the bulk crystal, with 4 Al–O₃–Al layers, of which the lowest is held. Water was split on it, at places that were sought with the learned potential PET-MAD and ranked in r²SCAN+rVV10. Its back has the same ending, which is held too. The cell has r²SCAN+rVV10's own lattice constants. For this record DFT relaxed all but the 56 held atoms of the slab's 182 (Al₅₆H₂₈O₉₈), in a periodic cell of 12.58 by 12.58 Å at 120° (1.37 nm²) that is 30 Å high. Any DFT that went into making the slab beforehand, as for its lattice constants, was done in our DFT code, another plane-wave PAW code.", "dft": "Plane-wave PAW DFT in VASP 6.6.1, with a cutoff of 500 eV, the Γ point alone, Gaussian smearing of 0.01 eV and a dipole correction. Each gas is one molecule in a box, at the same cutoff. The PAW datasets are VASP's Al, C_GW_new, H_GW, Mg and O_GW_new, whose projectors are applied in real space on slabs. Structures were converged on r²SCAN+rVV10's own forces, to 0.03 eV/Å unless a doubt says otherwise, by our optimiser, in which a learned potential only chooses the next point. Each energy is then a single point from a fresh start, with its total moment held at a whole number. Where a closed shell on a slab had orbitals that polarise easily, or a narrow gap, a start with opposed moments was tried too, and a triplet if that won, if the gap was narrow or, in r²SCAN+rVV10, if one atom had filled and empty levels close together. A molecule with a small gap was tried at other total moments. Other methods began from r²SCAN+rVV10's moments, and on a slab kept an open shell's total. The lowest state is given, and that search can miss a lower one. The values in HSE06-D3(BJ), rev-vdW-DF2 and RPBE are such single points on r²SCAN+rVV10's structures, and not those methods' own minima or saddles. RPBE has no dispersion term, so can put a state that dispersion binds, as it does a large adsorbed molecule, far too high. Short launches in RPBE start each run, seed its spins, and print the charges of r²SCAN+rVV10's orbitals, which they then hold still. Their energies and forces, of which VASP can warn, aren't used.", "search": "Paths were searched with the potential PET-MAD (PET-MAD-S 1.6, learned from r²SCAN without spin), with D3(BJ) added. From 26 choices of reacting atoms it relaxed 265 poses with the bonds half made, tried to climb from 33 of them to saddles, and drove the bonds from 20 other starts, and found 43 paths, repeats included. The choices were of these sorts: at an OH bonded to one Al, with that group's own hydrogen; at an OH bonded to three Al, with that group's own hydrogen; at an OH bonded to three Al, with the proton of a neighbour, an OH bonded to one Al; at an OH bonded to one Al, with the proton of a neighbour, an OH bonded to three Al; at an O atom bonded to three Al, with the proton of a neighbour, an OH bonded to three Al; at an OH bonded to three Al, with that group's own hydrogen, from a start that also touches an O atom bonded to three Al; at an OH bonded to one Al, with that group's own hydrogen, from a start that also touches an O atom bonded to three Al; at an OH bonded to three Al, with that group's own hydrogen, from a start that also touches an OH bonded to one Al. A second learned potential made 181 further searches for saddles and relaxed 200 poses of the adsorbed gas. The path that is given began as the second potential's proposal. 6 of the lowest paths were then tried in DFT. The record gives one that runs downhill from the gas if there is one, and otherwise the lowest, preferring those without side reactions. Each saddle has a negative curvature in DFT, and was followed down on both sides. A lower path, or another reaction altogether, may exist. Any barrier between the gas and the path's start wasn't searched for in DFT.", "zero_point_terms": "They are harmonic, from the vibrations of 24 atoms at and around the reacting bonds, with all the others held. Each is for r²SCAN+rVV10's own states, and needn't suit a method whose value is between others. None is given for a value whose free molecule isn't wholly among those atoms. DFT's are from central differences of 0.03 Å, which soften the turning of an X–H, so that a free H₂'s or HF's reads up to about 200i cm⁻¹. "}, "known_errors": ["This sort of step missed our check against measurements. Against 4 measured apparent activation energies, of silanes with silica's OH and of water with Al–CH₃, with zero-point terms added, r²SCAN+rVV10 was off by 0.27 eV on average (31% of their mean size), and too low in 2. On the same structures the error was 0.26 eV (30%) in HSE06-D3(BJ), 0.28 eV (33%) in rev-vdW-DF2, 0.48 eV (56%) in RPBE. Of 5 differences over 0.3 eV between those cases, r²SCAN+rVV10 had the right sign in 3, and was off by 0.45 eV (55%) on average. One reference was measured in supercritical CO₂, and one is our slope through two measured rates. No barrier of a metal precursor, or on a nitride, was checked. As a rough test of energies, one molecule's ligand exchanges in r²SCAN+rVV10 released this share of a whole cycle's measured heat, which includes the film's condensation: 72% for Al₂O₃. These checks, and any counts of repeated searches, are from calculations in our DFT code, another code. On our DFT code's structures for 81 cases, VASP's barriers and energies differed from that code's by a mean 0.016 eV in r²SCAN+rVV10 (1.4% of their mean size), by 0.009 eV or less in HSE06-D3(BJ) and RPBE (under 1%), and by 0.031 eV in rev-vdW-DF2 (3%). In the 38 quickest of 64 cases that were repeated whole, r²SCAN+rVV10's values differed by a median 0.013 eV (1%). But three of those searches ended with another path or site, and had values up to fourfold, or 1.5 eV, apart.", "In 97 random steps of this kind, searched with one potential, a second search with twice the tries found a path more than 0.1 eV lower, or one with no barrier, in 16, where barriers averaged 0.9 eV. Three slower ones hadn't ended, and neither search can find a mechanism that wasn't among its routes.", "In our DFT code, a finer k-mesh moved barriers and reaction energies by under 0.01 eV on average (under 1%), and by 0.17 eV at most.", "Energies are electronic ones, extrapolated to no smearing, with no zero-point, thermal or entropy terms and no spin–orbit coupling. They hold for this slab and coverage, and the slab's size wasn't varied for this case."], "doubts": ["Some of these results are doubtful; see the notes after them."], "reacting_bonds": {"site_and_mechanism": "at an O atom bonded to three Al, with the proton of a neighbour, an OH bonded to three Al", "bonds_to_form": ["H164–C194", "Mg183–O142"], "bonds_to_break": ["O148–H164"], "bonds_free_to_break_or_stay": ["Mg183–C194", "Mg183–C195", "Mg183–C196", "Mg183–C197", "Mg183–C198"]}, "outcome": "Two saddles were found on the path. The path's largest rise is from the path's end to the products apart.", "values": [{"quantity": "barrier", "definition": "The energy of saddle 2 less that of intermediate 1. It's the path's largest rise from a minimum to a later saddle. In RPBE, another of the path's saddles or minima gives a larger value, which is the one given.", "eV": {"r²SCAN+rVV10": 0.63, "HSE06-D3(BJ)": 0.7, "rev-vdW-DF2": 0.59, "RPBE": 1.09}, "agreement": "The slab's 3 methods with dispersion span 0.11 eV, or 17% of r²SCAN+rVV10's value.", "zero_point_term_to_add_eV": {"r²SCAN+rVV10": -0.14}}, {"quantity": "saddle's energy from the gas", "definition": "The energy of saddle 2 less that of the reactants apart. It's negative where the saddle lies below the gas's level.", "eV": {"r²SCAN+rVV10": -0.9, "HSE06-D3(BJ)": -0.91, "rev-vdW-DF2": -0.78, "RPBE": 1.45}, "agreement": "The slab's 3 methods with dispersion agree on the sign, and span 0.13 eV, or 14% of r²SCAN+rVV10's value. RPBE, without dispersion, has the opposite sign to r²SCAN+rVV10."}, {"quantity": "reverse barrier", "definition": "The energy of saddle 2 less that of the path's end. It's the largest such rise on the way back from the path's end.", "eV": {"r²SCAN+rVV10": 0.94, "HSE06-D3(BJ)": 1.02, "rev-vdW-DF2": 0.89, "RPBE": 1.03}, "agreement": "The slab's 3 methods with dispersion span 0.13 eV, or 14% of r²SCAN+rVV10's value.", "zero_point_term_to_add_eV": {"r²SCAN+rVV10": -0.15}}, {"quantity": "largest rise", "definition": "Each method's own largest rise from one state to a later one, between the reactants and the products, among the states that it calculated. In r²SCAN+rVV10 it's from the path's end to the products apart.", "eV": {"r²SCAN+rVV10": 0.83, "HSE06-D3(BJ)": 0.8, "rev-vdW-DF2": 0.69, "RPBE": 1.45}, "agreement": "The slab's 3 methods with dispersion span 0.14 eV, or 17% of r²SCAN+rVV10's value.", "zero_point_term_to_add_eV": {"r²SCAN+rVV10": -0.02}}, {"quantity": "adsorption energy", "definition": "The energy of intermediate 1 less that of the reactants apart. It's negative where the gas binds. The value includes a change of the surface's own, in which O152–H162 and O175–H176 parted. In that state a ligand has slipped on its centre (Mg183–C184, Mg183–C187, Mg183–C188, Mg183–C194, Mg183–C195 and Mg183–C196 parted). Only places near the reacting sites were searched.", "eV": {"r²SCAN+rVV10": -1.52, "HSE06-D3(BJ)": -1.61, "rev-vdW-DF2": -1.37, "RPBE": 0.58}, "agreement": "The slab's 3 methods with dispersion agree on the sign, and span 0.24 eV, or 16% of r²SCAN+rVV10's value. RPBE, without dispersion, has the opposite sign to r²SCAN+rVV10."}, {"quantity": "reaction energy", "definition": "The energy of the products apart less that of the reactants apart. It's negative where the step releases energy. The surface after was relaxed from this path's end, and may not be in its lowest form.", "eV": {"r²SCAN+rVV10": -1.01, "HSE06-D3(BJ)": -1.14, "rev-vdW-DF2": -0.98, "RPBE": 0.05}, "agreement": "The slab's 3 methods with dispersion agree on the sign, and span 0.16 eV, or 16% of r²SCAN+rVV10's value. RPBE, without dispersion, has the opposite sign to r²SCAN+rVV10."}, {"quantity": "reaction energy to the lowest product found", "definition": "The same equation's energy, to the lowest product of a separate search over sites and conformers, which a learned potential proposed and DFT relaxed. No path to that product was calculated. This case's series take this value. Its route or site, before it relaxed: at an OH bonded to one Al, with the proton of a neighbour, an OH bonded to three Al. In it O151 is bonded to Al155, Al130 and Al124; O170 is bonded to H177, Al155 and Mg183; H177 is bonded to O170; Mg183 is bonded to O170, O174, O172, C186, C185, C187, C184 and C188.", "eV": {"r²SCAN+rVV10": -1.85, "HSE06-D3(BJ)": -1.91, "rev-vdW-DF2": -1.84, "RPBE": -1.42}, "agreement": "The slab's 3 methods with dispersion agree on the sign, and span 0.07 eV, or 4% of r²SCAN+rVV10's value. RPBE, without dispersion, has the same sign as r²SCAN+rVV10."}, {"quantity": "reaction energy before anything leaves", "definition": "The energy of the path's end less that of the reactants apart.", "eV": {"r²SCAN+rVV10": -1.84, "HSE06-D3(BJ)": -1.94, "rev-vdW-DF2": -1.68, "RPBE": 0.42}, "agreement": "The slab's 3 methods with dispersion agree on the sign, and span 0.26 eV, or 14% of r²SCAN+rVV10's value. RPBE, without dispersion, has the opposite sign to r²SCAN+rVV10."}, {"quantity": "desorption energy of what leaves", "definition": "The energy of the products apart less that of the path's end. It includes the surface's relaxation afterwards, and no barrier to it was searched for.", "eV": {"r²SCAN+rVV10": 0.83, "HSE06-D3(BJ)": 0.8, "rev-vdW-DF2": 0.69, "RPBE": -0.37}, "agreement": "The slab's 3 methods with dispersion agree on the sign, and span 0.14 eV, or 17% of r²SCAN+rVV10's value. RPBE, without dispersion, has the opposite sign to r²SCAN+rVV10.", "zero_point_term_to_add_eV": {"r²SCAN+rVV10": -0.02}}], "rate_constants": {"about": "log₁₀ of rates in s⁻¹ over one saddle at one site, by harmonic transition-state theory. Each takes its method's energies, and r²SCAN+rVV10's quantum vibrations of the atoms that the zero-point terms cover, with those under 50 cm⁻¹ raised to that. The spread is that of the methods with dispersion. It isn't the whole error, since tunnelling, other paths, anharmonic motion and the other atoms' entropy are left out. None is given where a barrier is too low for the theory, or from a molecule that the method binds by under 3kT. They haven't been checked against measurements, and aren't rates of growth or etching.", "tables": [{"of": "From intermediate 1 over saddle 2. The molecule can desorb instead, so this doesn't rank gases by how readily they react. In RPBE another saddle or minimum gives a larger rise, so there the step is probably slower. Another stretch of the step rises by more than this barrier, so the whole step can be slower.", "rates": [{"celsius": 100, "log10_per_second": {"r²SCAN+rVV10": 5.5, "HSE06-D3(BJ)": 4.5, "rev-vdW-DF2": 6.0, "RPBE": null}, "spread_in_decades": 1.5}, {"celsius": 200, "log10_per_second": {"r²SCAN+rVV10": 6.9, "HSE06-D3(BJ)": 6.1, "rev-vdW-DF2": 7.3, "RPBE": null}, "spread_in_decades": 1.2}, {"celsius": 300, "log10_per_second": {"r²SCAN+rVV10": 7.8, "HSE06-D3(BJ)": 7.2, "rev-vdW-DF2": 8.1, "RPBE": null}, "spread_in_decades": 0.9}, {"celsius": 400, "log10_per_second": {"r²SCAN+rVV10": 8.5, "HSE06-D3(BJ)": 7.9, "rev-vdW-DF2": 8.7, "RPBE": null}, "spread_in_decades": 0.8}]}, {"of": "Backwards from the path's end over saddle 2. The molecule can desorb instead, so this doesn't rank gases by how readily they react.", "rates": [{"celsius": 100, "log10_per_second": {"r²SCAN+rVV10": 1.0, "HSE06-D3(BJ)": -0.1, "rev-vdW-DF2": 1.6, "RPBE": null}, "spread_in_decades": 1.7}, {"celsius": 200, "log10_per_second": {"r²SCAN+rVV10": 3.3, "HSE06-D3(BJ)": 2.4, "rev-vdW-DF2": 3.8, "RPBE": null}, "spread_in_decades": 1.4}, {"celsius": 300, "log10_per_second": {"r²SCAN+rVV10": 4.7, "HSE06-D3(BJ)": 4.0, "rev-vdW-DF2": 5.1, "RPBE": null}, "spread_in_decades": 1.1}, {"celsius": 400, "log10_per_second": {"r²SCAN+rVV10": 5.8, "HSE06-D3(BJ)": 5.2, "rev-vdW-DF2": 6.1, "RPBE": null}, "spread_in_decades": 0.9}]}]}, "notes": ["HSE06-D3(BJ)'s exact exchange is on VASP's coarser grid (PRECFOCK = Fast). "], "states": {"about": "All of these are r²SCAN+rVV10's, unless a key names another method. An atom's number is its place in the cell, and a bonded neighbour is any atom within about 1.3 times the sum of the covalent radii, which at a saddle can be a mere contact. Energies count from the surface before the step, with any arriving gas far away. An imaginary wavenumber is from DFT's curvature along a direction that the optimiser's model gave, so its size is roughly a lower limit. Stiff vibrations are the harmonic ones above 1300 cm⁻¹, of the atoms around the reacting bonds alone. A slab's gap and edges are those of the whole thin slab at its k-points, surface states and underside included, so they aren't the material's own. Where a molecule has no bound empty level, its LUMO is a state of its box. The dipole is the whole cell's, and is positive where its positive end is on top. Bader's charges are from VASP's smooth valence density, in basins that critic2 found, and in tests lay up to 0.23 e from those of our DFT code (about 6% of Si's, and 10% of H's). Bader's charges are left out where their basins were doubtful, and on a slab with covalent bonds between like atoms, where their signs can mislead. Hirshfeld's are on another scale, and are usually several times smaller. ", "in_order": [{"state": "the surface before the step", "is": "a minimum", "lengths_Å": {"O148–H164": 0.97}, "stiff_vibrations_per_cm": [3626, 3627, 3879], "bonded_neighbours_Å": {"O142": "Al156 1.74, Al127 1.78, Al120 1.88", "O148": "H164 0.97, Al159 1.85, Al127 1.92, Al121 2.11", "H164": "O148 0.97"}, "bader_charges_e": {"O142": -1.65, "O148": -1.54, "H164": 0.67}, "hirshfeld_charges_e": {"O142": -0.36, "O148": -0.18, "H164": 0.18}, "gap_eV": {"r²SCAN+rVV10": 5.72, "HSE06-D3(BJ)": 6.73}, "band_edges_from_the_vacuum_eV": {"r²SCAN+rVV10": {"highest_filled": -7.48, "lowest_empty": -1.76}, "HSE06-D3(BJ)": {"highest_filled": -8.36, "lowest_empty": -1.63}}, "dipole_e_Å": -0.02}, {"state": "the arriving gas", "is": "a molecule of MgC₁₀H₁₀", "lengths_Å": {"Mg183–C194": 2.32, "Mg183–C195": 2.32, "Mg183–C196": 2.32, "Mg183–C197": 2.32, "Mg183–C198": 2.32}, "bonded_neighbours_Å": {"Mg183": "10 C at 2.32 to 2.32", "C194": "H199 1.08, C195 1.42, C198 1.42, Mg183 2.32", "C195": "H200 1.08, C194 1.42, C196 1.42, Mg183 2.32", "C196": "H201 1.08, C197 1.42, C195 1.42, Mg183 2.32", "C197": "H202 1.08, C196 1.42, C198 1.42, Mg183 2.32", "C198": "H203 1.08, C197 1.42, C194 1.42, Mg183 2.32"}, "hirshfeld_charges_e": {"Mg183": 0.47, "C194": -0.1, "C195": -0.1, "C196": -0.1, "C197": -0.1, "C198": -0.1}, "homo_lumo_gap_eV": {"r²SCAN+rVV10": 5.28, "HSE06-D3(BJ)": 5.42}}, {"state": "the adsorbed complex", "is": "a minimum off the path, the lowest that was found with the gas whole, which may lie at another site", "energy_eV": -0.97, "lengths_Å": {"Mg183–C194": 2.55, "Mg183–C195": 2.48, "Mg183–C196": 2.34, "Mg183–C197": 2.31, "Mg183–C198": 2.43, "Mg183–O170": 2.05, "Mg183–H177": 2.38}, "other_bonds_since_the_reactants": "O170–Mg183 formed"}, {"state": "the path's start", "is": "a minimum", "energy_eV": -1.34, "lengths_Å": {"H164–C194": 2.4, "Mg183–O142": 4.01, "O148–H164": 0.97, "Mg183–C194": 3.16, "Mg183–C195": 2.89, "Mg183–C196": 2.32, "Mg183–C197": 2.28, "Mg183–C198": 2.82}, "bonded_neighbours_Å": {"O142": "Al156 1.73, Al127 1.80, Al120 1.92", "O148": "H164 0.97, Al159 1.93, Al127 1.95, Al121 2.28", "H164": "O148 0.97", "Mg183": "O172 1.98, C197 2.28, C196 2.32, C184 2.34, C185 2.36, C188 2.39, C186 2.40, C187 2.41", "C194": "H199 1.09, C195 1.41, C198 1.42", "C195": "H200 1.08, C194 1.41, C196 1.41", "C196": "H201 1.08, C195 1.41, C197 1.43, Mg183 2.32", "C197": "H202 1.08, C198 1.41, C196 1.43, Mg183 2.28", "C198": "H203 1.09, C197 1.41, C194 1.42"}, "hirshfeld_charges_e": {"O142": -0.36, "O148": -0.2, "H164": 0.14, "Mg183": 0.48, "C194": -0.09, "C195": -0.08, "C196": -0.11, "C197": -0.11, "C198": -0.09}, "gap_eV": {"r²SCAN+rVV10": 3.93, "HSE06-D3(BJ)": 4.47}, "dipole_e_Å": 0.42, "other_bonds_since_the_reactants": "H162–O175, O169–H176 and O172–Mg183 formed, and O152–H162 and O175–H176 parted"}, {"state": "saddle 1", "is": "a saddle", "energy_eV": -1.23, "lengths_Å": {"H164–C194": 2.31, "Mg183–O142": 3.58, "O148–H164": 0.98, "Mg183–C194": 3.26, "Mg183–C195": 3.2, "Mg183–C196": 2.59, "Mg183–C197": 2.21, "Mg183–C198": 2.7}, "angles_deg": {"O148–H164–C194": 142, "Mg183–C194–H164": 83, "C194–Mg183–O142": 82, "C195–Mg183–O142": 102, "C196–Mg183–O142": 126, "C197–Mg183–O142": 115, "C198–Mg183–O142": 84}, "bonded_neighbours_Å": {"O142": "Al156 1.73, Al127 1.80, Al120 1.91", "O148": "H164 0.98, Al159 1.95, Al127 1.96, Al121 2.25", "H164": "O148 0.98", "Mg183": "O172 2.02, 8 C at 2.21 to 2.70", "C194": "H199 1.09, C198 1.41, C195 1.41", "C195": "H200 1.08, C196 1.40, C194 1.41", "C196": "H201 1.08, C195 1.40, C197 1.42, Mg183 2.59", "C197": "H202 1.09, C198 1.42, C196 1.42, Mg183 2.21", "C198": "H203 1.09, C194 1.41, C197 1.42, Mg183 2.70"}, "hirshfeld_charges_e": {"O142": -0.36, "O148": -0.2, "H164": 0.14, "Mg183": 0.49, "C194": -0.09, "C195": -0.09, "C196": -0.09, "C197": -0.12, "C198": -0.09}, "gap_eV": {"r²SCAN+rVV10": 3.79, "HSE06-D3(BJ)": 4.33}, "dipole_e_Å": 0.37, "other_bonds_since_the_reactants": "H162–O175, O169–H176 and O172–Mg183 formed, and O152–H162 and O175–H176 parted"}, {"state": "intermediate 1", "is": "a minimum", "energy_eV": -1.52, "lengths_Å": {"H164–C194": 2.32, "Mg183–O142": 3.14, "O148–H164": 0.98, "Mg183–C194": 3.16, "Mg183–C195": 3.41, "Mg183–C196": 2.95, "Mg183–C197": 2.29, "Mg183–C198": 2.44}, "bonded_neighbours_Å": {"O142": "Al156 1.73, Al127 1.80, Al120 1.90", "O148": "H164 0.98, Al159 1.95, Al127 1.96, Al121 2.24", "H164": "O148 0.98", "Mg183": "O172 2.04, O171 2.05, C197 2.29, C186 2.31, C198 2.44, C185 2.55", "C194": "H199 1.09, C195 1.41, C198 1.42", "C195": "H200 1.08, C196 1.40, C194 1.41", "C196": "H201 1.08, C195 1.40, C197 1.41", "C197": "H202 1.08, C196 1.41, C198 1.43, Mg183 2.29", "C198": "H203 1.08, C194 1.42, C197 1.43, Mg183 2.44"}, "hirshfeld_charges_e": {"O142": -0.35, "O148": -0.2, "H164": 0.14, "Mg183": 0.49, "C194": -0.09, "C195": -0.09, "C196": -0.08, "C197": -0.11, "C198": -0.11}, "gap_eV": {"r²SCAN+rVV10": 3.75, "HSE06-D3(BJ)": 4.32}, "dipole_e_Å": 0.15, "other_bonds_since_the_reactants": "H162–O175, O169–H176, O171–Mg183 and O172–Mg183 formed, and O152–H162, O175–H176, Mg183–C184, Mg183–C187 and Mg183–C188 parted"}, {"state": "saddle 2", "is": "a saddle", "energy_eV": -0.9, "lengths_Å": {"H164–C194": 1.43, "Mg183–O142": 2.73, "O148–H164": 1.26, "Mg183–C194": 3.26, "Mg183–C195": 3.57, "Mg183–C196": 3.16, "Mg183–C197": 2.48, "Mg183–C198": 2.57}, "angles_deg": {"O148–H164–C194": 153, "Mg183–C194–H164": 75, "C194–Mg183–O142": 86, "C195–Mg183–O142": 98, "C196–Mg183–O142": 119, "C197–Mg183–O142": 131, "C198–Mg183–O142": 104}, "imaginary_wavenumber_per_cm": 1237, "bonded_neighbours_Å": {"O142": "Al156 1.74, Al127 1.82, Al120 1.95", "O148": "Al159 1.86, Al127 1.91, Al121 2.10", "H164": "none", "Mg183": "O172 2.01, O171 2.02, C186 2.33, C185 2.41, C197 2.48, C198 2.57", "C194": "H199 1.10, C195 1.45, C198 1.46", "C195": "H200 1.08, C196 1.38, C194 1.45", "C196": "H201 1.08, C195 1.38, C197 1.43", "C197": "H202 1.08, C198 1.39, C196 1.43, Mg183 2.48", "C198": "H203 1.09, C197 1.39, C194 1.46, Mg183 2.57"}, "hirshfeld_charges_e": {"O142": -0.34, "O148": -0.25, "H164": 0.08, "Mg183": 0.5, "C194": -0.09, "C195": -0.04, "C196": -0.07, "C197": -0.07, "C198": -0.07}, "gap_eV": {"r²SCAN+rVV10": 3.7, "HSE06-D3(BJ)": 4.46}, "dipole_e_Å": 0.53, "other_bonds_since_the_reactants": "H162–O175, O171–Mg183 and O172–Mg183 formed, and O152–H162, Mg183–C184, Mg183–C187 and Mg183–C188 parted"}, {"state": "the path's end", "is": "a minimum", "energy_eV": -1.84, "lengths_Å": {"H164–C194": 1.1, "Mg183–O142": 2.33, "O148–H164": 2.42, "Mg183–C194": 3.49, "Mg183–C195": 3.97, "Mg183–C196": 3.65, "Mg183–C197": 2.83, "Mg183–C198": 2.64}, "bonded_neighbours_Å": {"O142": "Al156 1.76, Al127 1.86, Al120 2.02, Mg183 2.33", "O148": "Al159 1.77, Al127 1.82, Al121 1.95", "H164": "C194 1.10", "Mg183": "O172 2.00, O171 2.01, O142 2.33, C185 2.38, C186 2.40, C198 2.64", "C194": "H164 1.10, H199 1.10, C195 1.49, C198 1.50", "C195": "H200 1.08, C196 1.35, C194 1.49", "C196": "H201 1.08, C195 1.35, C197 1.46", "C197": "H202 1.08, C198 1.36, C196 1.46", "C198": "H203 1.08, C197 1.36, C194 1.50, Mg183 2.64"}, "hirshfeld_charges_e": {"O142": -0.33, "O148": -0.35, "H164": 0.06, "Mg183": 0.5, "C194": -0.06, "C195": -0.02, "C196": -0.05, "C197": -0.03, "C198": -0.04}, "gap_eV": {"r²SCAN+rVV10": 3.01, "HSE06-D3(BJ)": 3.81}, "dipole_e_Å": 0.77, "other_bonds_since_the_reactants": "H162–O175, O171–Mg183 and O172–Mg183 formed, and O152–H162, Mg183–C184, Mg183–C187 and Mg183–C188 parted"}, {"state": "the surface after the step", "is": "a minimum", "lengths_Å": {"Mg183–O142": 2.15}, "stiff_vibrations_per_cm": [1661, 3107, 3686], "bonded_neighbours_Å": {"O142": "Al156 1.77, Al127 1.88, Al120 2.02, Mg183 2.15", "O148": "Al159 1.76, Al127 1.82, Al121 1.95", "Mg183": "O172 1.98, O171 1.99, O142 2.15, C185 2.28, C186 2.39"}, "hirshfeld_charges_e": {"O142": -0.33, "O148": -0.36, "Mg183": 0.55}, "gap_eV": {"r²SCAN+rVV10": 4.06, "HSE06-D3(BJ)": 4.58}, "band_edges_from_the_vacuum_eV": {"r²SCAN+rVV10": {"highest_filled": -5.65, "lowest_empty": -1.59}, "HSE06-D3(BJ)": {"highest_filled": -6.06, "lowest_empty": -1.48}}, "dipole_e_Å": 0.56, "other_bonds_since_the_reactants": "H162–O175, O171–Mg183 and O172–Mg183 formed, and O152–H162, Mg183–C184, Mg183–C187 and Mg183–C188 parted"}, {"state": "the leaving gas", "is": "a molecule of C₅H₆", "lengths_Å": {"H164–C194": 1.1}, "bonded_neighbours_Å": {"H164": "C194 1.10", "C194": "H164 1.10, H199 1.10, C195 1.49, C198 1.50", "C195": "H200 1.08, C196 1.35, C194 1.49", "C196": "H201 1.08, C195 1.35, C197 1.46", "C197": "H202 1.08, C198 1.35, C196 1.46", "C198": "H203 1.08, C197 1.35, C194 1.50"}, "hirshfeld_charges_e": {"H164": 0.06, "C194": -0.07, "C195": -0.05, "C196": -0.06, "C197": -0.06, "C198": -0.05}, "homo_lumo_gap_eV": {"r²SCAN+rVV10": 4.14, "HSE06-D3(BJ)": 4.99}}]}, "structures": {"about": "Positions in Å of the reacting groups and the atoms that hold them, with the vacuum along +z. The slab is periodic in its plane, so two bonded atoms may be printed a cell apart. The minima and saddles are r²SCAN+rVV10's.", "the path's start": "Al120 5.36 8.30 14.25; Al121 4.45 13.00 14.21; Al127 6.36 10.85 14.61; O142 5.20 9.77 15.47; O148 6.11 12.46 15.68; Al156 3.72 10.44 16.07; Al159 7.53 13.69 16.15; H164 5.54 12.35 16.46; O171 8.06 8.79 17.82; O172 3.54 10.63 17.81; Mg183 4.40 9.84 19.40; C184 4.89 7.57 19.10; C185 3.52 7.75 18.74; C186 2.81 8.12 19.91; C187 3.73 8.15 20.99; C188 5.01 7.80 20.49; H189 5.72 7.33 18.45; H190 3.10 7.68 17.75; H191 1.75 8.34 19.96; H192 3.49 8.38 22.02; H193 5.92 7.74 21.07; C194 5.34 12.80 18.81; C195 4.52 12.67 19.94; C196 5.03 11.62 20.74; C197 6.18 11.09 20.08; C198 6.36 11.81 18.88; H199 5.20 13.57 18.05; H200 3.67 13.30 20.17; H201 4.70 11.36 21.74; H202 6.86 10.34 20.46; H203 7.13 11.59 18.15", "saddle 1": "Al120 5.37 8.30 14.23; Al121 4.46 12.99 14.24; Al127 6.36 10.86 14.58; O142 5.22 9.76 15.44; O148 6.11 12.47 15.66; Al156 3.76 10.42 16.09; Al159 7.54 13.70 16.14; H164 5.58 12.34 16.47; O171 7.85 8.97 17.79; O172 3.90 10.43 17.84; Mg183 5.30 9.58 19.02; C184 5.42 7.24 18.87; C185 4.04 7.59 18.94; C186 3.80 8.11 20.24; C187 5.02 8.07 20.96; C188 6.01 7.53 20.12; H189 5.94 6.77 18.04; H190 3.31 7.54 18.14; H191 2.86 8.49 20.59; H192 5.16 8.41 21.97; H193 7.05 7.36 20.39; C194 5.52 12.82 18.73; C195 4.67 12.60 19.83; C196 5.23 11.60 20.64; C197 6.45 11.18 20.02; C198 6.61 11.93 18.83; H199 5.33 13.58 17.98; H200 3.75 13.15 20.03; H201 4.85 11.25 21.59; H202 7.20 10.53 20.46; H203 7.44 11.78 18.14", "saddle 2": "Al120 5.37 8.28 14.26; Al121 4.49 12.99 14.31; Al127 6.35 10.89 14.60; O142 5.27 9.75 15.53; O148 6.05 12.47 15.62; Al156 3.76 10.42 16.07; Al159 7.45 13.63 16.00; H164 5.59 12.51 16.79; O171 7.76 9.13 17.71; O172 3.97 10.20 17.80; Mg183 5.86 9.64 18.19; C184 6.42 6.57 18.59; C185 5.30 7.39 18.83; C186 5.59 8.18 19.99; C187 6.88 7.84 20.43; C188 7.40 6.86 19.57; H189 6.53 5.83 17.80; H190 4.34 7.36 18.33; H191 4.87 8.80 20.51; H192 7.39 8.26 21.29; H193 8.38 6.40 19.67; C194 5.63 12.89 18.17; C195 4.52 12.82 19.10; C196 4.83 11.94 20.11; C197 6.15 11.43 19.89; C198 6.66 12.02 18.74; H199 5.84 13.91 17.84; H200 3.63 13.43 19.00; H201 4.19 11.66 20.94; H202 6.68 10.73 20.52; H203 7.64 11.82 18.32", "the path's end": "Al120 5.37 8.27 14.27; Al121 4.54 12.98 14.36; Al127 6.35 10.91 14.60; O142 5.29 9.77 15.62; O148 6.03 12.46 15.50; Al156 3.73 10.46 16.06; Al159 7.35 13.55 15.91; H164 4.84 12.94 17.56; O171 7.76 9.21 17.68; O172 3.92 10.30 17.80; Mg183 5.80 9.64 17.89; C184 6.42 6.63 18.55; C185 5.29 7.48 18.73; C186 5.56 8.30 19.87; C187 6.84 7.96 20.36; C188 7.37 6.94 19.54; H189 6.53 5.86 17.79; H190 4.34 7.42 18.22; H191 4.84 8.95 20.35; H192 7.33 8.39 21.22; H193 8.34 6.48 19.67; C194 5.28 13.03 18.56; C195 4.30 12.87 19.66; C196 4.76 11.94 20.54; C197 6.05 11.44 20.06; C198 6.35 12.03 18.88; H199 5.70 14.05 18.57; H200 3.39 13.44 19.71; H201 4.28 11.62 21.45; H202 6.66 10.72 20.59; H203 7.28 11.89 18.34"}, "notes_on_the_results": {"doubts": ["By the path's start, O152–H162 and O175–H176 parted too. The equation doesn't show that, and the energies include it.", "This path's product lies 0.8 eV above the lowest that was found in r²SCAN+rVV10, so the rise to it is this path's alone, and the step's may be far lower."]}, "run_times": ["search for the step's paths with the learned potential PET-MAD and D3(BJ) (203 atoms): 14,206 s on 16 vCPUs (AMD EPYC).", "first guesses at the step's saddles with the learned potential PET-MAD and D3(BJ) (203 atoms): 1,009 s on 16 vCPUs (AMD EPYC).", "searches for saddles and their ends with a learned potential, and not DFT, 3 runs (203 atoms): 32 to 333 s each on one shared H100.", "turning groups about their bonds, with no energies: 5 s on 4 vCPUs (AMD EPYC).", "relaxations with a learned potential, and not DFT, 2 runs (192 to 203 atoms): 63 s each on one shared H100.", "checks of the proposed structures with the learned potential PET-MAD and D3(BJ), 2 runs (203 atoms): 93 to 323 s each on 8 vCPUs (AMD EPYC).", "r²SCAN+rVV10 relaxation in VASP, with the learned potential PET-MAD choosing the steps, 10 runs (182 to 203 atoms): 643 to 3,754 s each on 32 vCPUs (AMD EPYC, Intel Xeon).", "r²SCAN+rVV10 single point in VASP, after a rough start in RPBE, 15 runs (182 to 203 atoms): 381 to 866 s each on 32 vCPUs (AMD EPYC, Intel Xeon).", "r²SCAN+rVV10 relaxation of a molecule in VASP, with the learned potential PET-MAD choosing the steps, 4 runs (11 to 21 atoms): 146 to 1,974 s each on 8 vCPUs (AMD EPYC, Intel Xeon).", "r²SCAN+rVV10 single point of a molecule in VASP, after a rough start in RPBE, 3 runs (11 to 21 atoms): 126 to 213 s each on 8 vCPUs (AMD EPYC, Intel Xeon).", "r²SCAN+rVV10 search for saddles and their ends in VASP, with the learned potential PET-MAD choosing the steps, 3 runs (203 atoms): 8,982 to 17,479 s each on 32 vCPUs (AMD EPYC).", "search for the lowest product with the learned potential PET-MAD and D3(BJ) (203 atoms): 897 s on 16 vCPUs (Intel Xeon).", "relaxations with the learned potential PET-MAD and D3(BJ) (192 atoms): 233 s on 16 vCPUs (AMD EPYC).", "rev-vdW-DF2 single point in VASP, after a rough start in RPBE, 8 runs (182 to 203 atoms): 345 to 999 s each on 16 vCPUs (AMD EPYC, Intel Xeon).", "RPBE single point in VASP, after a rough start in RPBE, 8 runs (182 to 203 atoms): 349 to 689 s each on 16 vCPUs (AMD EPYC, Intel Xeon).", "HSE06-D3(BJ) single point in VASP, after a rough start in RPBE, 8 runs (182 to 203 atoms): 755 to 1,904 s each on 32 vCPUs (AMD EPYC, Intel Xeon).", "rev-vdW-DF2 single point of a molecule in VASP, after a rough start in RPBE, 2 runs (11 to 21 atoms): 155 to 161 s each on 8 vCPUs (Intel Xeon).", "RPBE single point of a molecule in VASP, after a rough start in RPBE, 2 runs (11 to 21 atoms): 50 to 73 s each on 8 vCPUs (AMD EPYC, Intel Xeon).", "HSE06-D3(BJ) single point of a molecule in VASP, after a rough start in RPBE, 2 runs (11 to 21 atoms): 51 to 111 s each on 8 vCPUs (Intel Xeon).", "r²SCAN+rVV10 force constants by finite differences in VASP, 7 runs (182 to 203 atoms): 9,468 to 27,845 s each on 32 vCPUs (AMD EPYC, Intel Xeon).", "r²SCAN+rVV10 force constants by finite differences in VASP, 2 runs (11 to 21 atoms): 2,359 to 4,976 s each on 8 vCPUs (AMD EPYC, Intel Xeon)."]}